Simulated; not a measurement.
{"formula": "Mn2As3", "space_group": "R-3c", "property": "plasma frequency and Fermi velocity", "method": {"name": "r²SCAN", "program": "The DFT code and BoltzTraP2 26.3.1", "known_error": "In our tests on 28 metals, its plasma frequencies missed the measured ones by 13% in the median and were mostly too high, most of all in the magnets Fe and FeSn, at 1.7 and 2.6 times the measured."}, "notes": ["BoltzTraP2 interpolated the bands from 568 irreducible k-points. The sums over the Fermi surface are at 300 K, without spin–orbit coupling. The plasma frequency is Drude's, unscreened. All electrons are taken to have one mean free path λ, which isn't calculated. Correlations that make electrons heavier are left out.", "These are the figures of the magnetic order that is given, and can change much with that order.", "The remaining notes are on the crystal's structure and ground state.", "r²SCAN can give a metal moments that are too large, or that the real one lacks, and can choose the wrong order."], "caution": "The crystal's structure or ground state is in some doubt; see the notes after the results.", "values": {"plasma_frequency_eV": 3.66, "rms_fermi_velocity_1e5_m_per_s": 5.11, "resistivity_times_mean_free_path_1e-16_ohm_m2": 19.5, "lowest_plasma_frequency_eV": 3.27, "highest_plasma_frequency_eV": 3.84, "resistivity_times_mean_free_path_along_best_axis_1e-16_ohm_m2": 18.0, "resistivity_times_mean_free_path_along_worst_axis_1e-16_ohm_m2": 23.4}, "structure": {"cell": {"a": 6.253, "c": 15.628}, "sites": [["Mn", "12c", 0, 0, 0.1637], ["As", "18e", 0.3382, 0, 0.25]], "relaxed_in": "r²SCAN", "starting_structure": "a calculated one from the Alexandria database"}, "ground_state": {"method": "r²SCAN", "program": "dft", "energy_above_hull_meV_per_atom": 145, "magnetic_order": "antiferromagnetic"}, "notes_on_the_results": {"notes": ["The plasma frequency is 3.84 eV in the ab plane and 3.27 along c, with a root mean square of 3.66. On their own k-mesh, these sums have 0.35 states per eV and atom at the Fermi level.", "The resistivity times λ is 18.0 × 10⁻¹⁶ Ω m² in the ab plane and 23.4 along c, with a harmonic mean of 19.5.", "The remaining notes are on the crystal's structure and ground state.", "Another structure of this formula, one built by analogy with a form of Tc₂As₃, in space group C2/m, lies 79 meV per atom below the crystal.", "Against the structure on which the magnetic orders were first compared, the lowest one's relaxation strains the crystal by up to 2.4% and shifts atoms by up to 0.05 Å."]}, "run_times": {"this_property": ["r²SCAN single point with band energies, 5 runs (10 atoms, 8×8×8 k-mesh, spin-polarised): from 19 s (bands at 74 k-points) to 51 s (bands at 320 k-points) on 16 vCPUs (Intel Xeon), summing to 3.1 min.", "BoltzTraP2, band interpolation and Boltzmann transport, 3 runs (10 atoms, 8 bands): from 6 s (74 irreducible k-points) to 8 s (226 irreducible k-points) on 4 vCPUs (AMD EPYC), summing to 21 s.", "Together these used 51 vCPU-minutes."]}}